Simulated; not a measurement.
{"formula": "ErIrGe", "space_group": "Pnma", "property": "optical response and colour of a metal", "method": {"name": "r²SCAN", "program": "our DFT code", "known_error": "In our tests on 21 metals, its reflectance near 633 nm missed the measured one by 4 percentage points in the median, but by 19 to 28 in copper, TiN and AuAl₂, and in an earlier test by 38 in VN."}, "notes": ["The spectrum is that of independent particles, without local fields or spin–orbit coupling. The free electrons' damping isn't calculated, but taken as 0.1 eV. The transitions between bands are smeared by 0.1 eV, and their lifetimes, which would smooth peaks and dips, are left out.", "A reflectance is a flat surface's at normal incidence, and the colour is that of its mirror reflection in daylight. They and ε are means over polarisations. The film is free-standing and has that mean ε, and the sunlight is AM1.5G. The sphere is far smaller than the wavelength, and a value for a range is a mean over photon energy.", "The 4f electrons of Er are held in the core, so every transition from or to them is missing.", "The lowest plasmon is taken as the first energy at which ε₁ rises through zero with an ε₂ under 2, or under 5 if that zero is sharp. The strongest peak of energy loss can lie far higher. Over 8 eV ε₁ often grazes zero, so the plasmon can be many eV wide, and another zero could have counted. Its energy hasn't been tested against measurement.", "The remaining notes are on the crystal's structure and ground state.", "Er is calculated as trivalent, with its 4f electrons held in the core, so their moment and levels are left out. Its PAW file is pslibrary's, regenerated with an added f projector that was set by agreement with VASP.", "The ground state's values with spin–orbit coupling are our DFT code's without it, plus the changes that VASP finds in r²SCAN, since our DFT code can't add it with our PAW files that hold 4f electrons in the core."], "values": {"unscreened_plasma_energy_of_free_electrons_eV": 2.64, "least_unscreened_plasma_energy_over_polarisations_eV": 2.14, "polarisation_of_plasmon_and_onset": "along b", "lowest_plasmon_eV": 17.8, "interband_onset_eV": null, "reflectance_percent": {"450 nm": 41, "550 nm": 42, "633 nm": 42, "650 nm": 43}, "permittivity_at_633_nm": {"ε1": 6.1, "ε2": 13}, "interband_ε2": {"0.5 eV": 25, "0.75 eV": 23, "1 eV": 22, "1.25 eV": 22, "1.5 eV": 20, "2 eV": 13, "3 eV": 13, "5 eV": 9.5}, "colour_CIELAB": {"L*": 71, "a*": -2, "b*": 0, "C*": 2}, "sunlight_absorbed_by_an_opaque_piece_percent": 53, "daylight_through_a_10_nm_film_percent": 31, "width_of_hyperbolic_range_eV": 0.0, "absorption_of_a_small_sphere_in_water_um2_per_um3": {"400 to 700 nm": 12, "700 to 1350 nm": 5.3}, "mean_interband_ε2_from_800_to_2500_nm": 22}, "structure": {"cell": {"a": 6.787, "b": 4.258, "c": 7.554}, "sites": [["Er", "4c", 0.006, 0.25, 0.1921], ["Ir", "4c", 0.1603, 0.25, 0.5637], ["Ge", "4c", 0.2908, 0.25, 0.888]], "relaxed_in": "r²SCAN", "starting_structure": "a calculated one from the Materials Project"}, "ground_state": {"method": "r²SCAN", "program": "our DFT code", "energy_above_hull_meV_per_atom": 0, "magnetic_order_without_4f_moments": "none"}, "notes_on_the_results": {"notes": ["The free electrons' plasma energy is 2.64 eV (2.1 along a, 2.9 along b and 2.8 along c). The plasmon is given for light polarised along b, where the crystal conducts best. That polarisation's ε₁ first rises through zero at 0.49 eV, but with an ε₂ of 25 that is too damped to count as a plasmon. The lowest zero that is sharp, or has little loss, is the plasmon at 17.80 eV.", "Up to 8 eV, the mean ε₂ of the transitions between bands has a local peak of 26 at 0.6 eV. For light polarised along b, the ε₂ of the transitions between bands is already over 1 at 0.3 eV, the lowest energy that is looked at, so no onset is given. A clear window, in which it stays under 1 just above the plasmon, is looked for only where the plasmon lies under 5 eV.", "At 633 nm, depending on the polarisation, it reflects 44% along a, 43% along b and 39% along c, a contrast of 5 points.", "The absorption of a small sphere of it in water has no strong, clear peak between 0.5 and 5 eV, but rises to 44 μm² per μm³ by 5 eV. The sphere's plasmon needs ε₁ near −3.5 and a small ε₂.", "From 7.47 eV to 7.77 eV, ε₁ is negative for one polarisation and positive for another, and that is the widest of several such stretches. But to count as hyperbolic it has to be larger in size than ε₂ in both, and no such range is 0.05 eV wide. Within that stretch it comes nearest at 7.68 eV, where ε is 0.10 + 7.2i along a, −0.81 + 8.8i along b and −0.70 + 8.4i along c."]}, "run_times": {"this_property": ["Our DFT code, r²SCAN single point with independent-particle optics (12 atoms, 280 k-points, 104 empty bands): 50 min on 4 vCPUs (AMD EPYC)."]}}